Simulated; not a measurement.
{"formula": "Nb3V", "space_group": "Fm-3m", "property": "orbital make-up of the electronic states", "method": {"name": "r²SCAN, with Löwdin's projections of the states", "program": "our DFT code", "known_error": "In our tests on 61 crystals, our DFT code and VASP agreed within 0.05 eV on a centre and 1 point on a share nine times in ten, but another choice of orbitals often changes a share by 10 to 60% of itself, and typically moves a centre by 0.1 eV, or by 0.3 for an early metal's d and 0.7 for a metal's p."}, "notes": ["Our DFT code projects the states on free atoms' orbitals, made orthogonal by Löwdin's method, and our own script averages over energy, so counts and shares are approximate.", "A shell's centre is the mean energy of the middle 80% of its filled states, over all its element's atoms, and its marks are the means around their 10% and 90% points. Its count includes its share of the bonds, so a formally empty shell has one too.", "Energies are from the Fermi level, and states are counted down to −17 eV. A shell may have gaps between its marks, so its centre is a mean and needn't be a level. Weight in a distant band can pull a mark far out, and the centre too.", "Densities of states are of both spins, and are converged to about 5%, except beside narrow peaks and in dips. Those at the Fermi level are averaged over about 0.1 eV, so beside a steep edge they take in its tail.", "The rest of the states lies in shells that aren't named, such as most elements' outer s, or in no orbital, as between the atoms. Most metals' empty p shells aren't projected on, so their neighbours' counts and shares take in part of that weight.", "The remaining notes are on the crystal's structure and ground state.", "r²SCAN can give a metal moments that are too large, or that the real one lacks, and can choose the wrong order."], "caution": "The crystal's structure or ground state is in some doubt; see the notes after the results.", "structure": {"cell": {"a": 6.506}, "sites": [["Nb", "4a", 0, 0, 0], ["Nb", "8c", 0.25, 0.25, 0.25], ["V", "4b", 0.5, 0.5, 0.5]], "relaxed_in": "r²SCAN", "starting_structure": "a calculated one from the Open Quantum Materials Database"}, "values": {"filled_shells": {"Nb 4d": {"electrons_per_atom": 4.3, "centre_eV": -1.77, "lower_mark_eV": -3.4, "upper_mark_eV": -0.4}, "V 3d": {"electrons_per_atom": 3.8, "centre_eV": -1.42, "lower_mark_eV": -2.9, "upper_mark_eV": -0.3}}, "states_at_the_fermi_level_per_eV_per_atom": 0.9, "mean_states_per_eV_per_atom_in_ranges_from_the_fermi_level": {"−1.5 to 0 eV": 1.44, "−0.3 to 0 eV": 1.22, "0 to 0.3 eV": 1.07, "0 to 1.5 eV": 0.72}, "shares_at_the_fermi_level_percent": {"Nb 4d": 61, "V 3d": 24, "the rest": 15}, "states_at_the_fermi_level_per_eV_per_atom_of_its_element": {"Nb 4d": 0.73, "V 3d": 0.87}}, "ground_state": {"method": "r²SCAN", "program": "our DFT code", "energy_above_hull_meV_per_atom": 57, "magnetic_order": "antiferromagnetic"}, "notes_on_the_results": {"notes": ["Within 1.5 eV of the Fermi level the density of states, per eV and atom and averaged over about 0.1 eV, is highest (1.82) at −1.35 eV. It stays above half of that from −1.88 to −0.03 eV, which reaches beyond those 1.5 eV. Within 1.5 eV of the Fermi level it is lowest (0.45) at +0.95 eV.", "The remaining notes are on the crystal's structure and ground state.", "In its magnetic order, a distortion strains the crystal by up to 1.1%, which is averaged out in the structure that is given."]}, "run_times": {"this_property": ["Our DFT code, r²SCAN single point with density of states (8 atoms, 9×9×9 k-mesh, 17×17×17 k-mesh for the density of states, spin-polarised): 33 s on 16 vCPUs (AMD EPYC)."]}}